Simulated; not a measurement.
{"fragment": "Al(CH3)", "formula": "AlCH3", "covered_by": "C*, 11 in the cell, or 9.5 a nm²", "face": "Al₃Sc(111)", "about": "Part of a network of reactions for the thermal atomic layer deposition of Al3Sc on itself. The slab was cut from the crystal at rev-vdW-DF2's lattice (a = 4.094 Å), and is 7.3 Å thick, with its lowest 50% of atoms held and Al and Sc outermost. In rev-vdW-DF2 it had the lowest surface energy of 9 endings of 5 low-index faces that aren't polar, each in its smallest cell, at chemical potentials midway between those of the film's equilibria with its two neighbouring solids. In rev-vdW-DF2's tests of this slab with Cl, CO and an adatom, a finer k-mesh than the energies' moved an energy of adsorption by up to 0.03 eV (2.3%), a wider cell (where the site was the same) by 0.04 eV (2.8%), and more held layers by 0.11 eV (7.6%), where the percentages are of those energies' mean size.", "method": "Plane-wave PAW DFT in our DFT code. rev-vdW-DF2 made the structures and vibrations, from starts that learned potentials proposed, and r²SCAN+rVV10, optB88-vdW and RPBE are single points on those structures. optB88-vdW is close kin to rev-vdW-DF2, so their agreement shows little. RPBE has no dispersion, so it binds large fragments too weakly, to the slab and to each other. A star marks what is adsorbed. Energies are electronic, with no zero-point energy unless they say so. PET-MAD ran with D3 dispersion. The slab is Al48Sc16, with its lowest 32 atoms held, in a cell of 1.16 nm² by 25 Å, with a dipole correction. Its k-mesh is 2×2 shifted for structures and 3×3 shifted for energies, which are extrapolated from a Gaussian smearing of 0.2 eV. Each energy had a search for lower electronic states. rev-vdW-DF2's also tested for a magnet, and the other methods have spin only where it found one. In a bond or a structure the slab's atoms are marked (s) and the layer's (l), and z is from the slab's highest atom under the layer alone. Atoms count as bonded within 1.22 times the sum of their covalent radii plus 0.1 Å, and hollows of different stacking aren't told apart. Wavenumbers are with the slab held still, so by the reduced mass the stretch of a bond to one of its atoms is too low, by up to about half where that atom is much the lighter. The layer is held still too, so the stretch of a heavy atom's bond to one of its light atoms can be several times too low. The layer's copies are spectators, and whatever the equation names is added to them. Every structure has that same count, which stay whole on the slab but are arranged anew, and its energy is taken against the layer alone, as its own search arranged it, which needn't be the lowest way. What is added can squeeze the spectators into the rest of a small cell, which can cost more than on a wide face at this coverage. Only a metal atom that is added, bare or in a complex, may bond to spectators, and not if one of its ligands is their like. Any other bond to one counts as another species, and so as another step. Whether such a layer would form, or last at a process's temperature, isn't tested here.", "the_layer_alone_in_rev-vdW-DF2": {"copies_by_their_bonds": {"C to 4 Al and 2 Sc": 5, "C to 3 Al and 1 Sc": 3, "C to 3 Al and 2 Sc": 2, "C to 3 Al and 3 Sc": 1}, "copies_under_a_slab_atom": 4, "it_rebuilds_the_face": "It moves atoms of the slab by up to about 1.6 Å."}, "known_errors": ["Against 9 binding energies of H, O and small molecules on Ru, Rh and Ir, derived from measurements, the mean absolute error was 0.33 eV (29% of the mean size) in rev-vdW-DF2, 0.49 (43%) in r²SCAN+rVV10, 0.33 (29%) in optB88-vdW and 0.29 (25%) in RPBE. In rev-vdW-DF2, all of them were too strong. RPBE's error is mostly that of NH₃ and two alkanes, which it binds too weakly or not at all. In rev-vdW-DF2, 7 differences between them of over 0.2 eV (0.61 on average) were 25% off, and 100% had the right sign. So rev-vdW-DF2 missed our pass mark (0.2 eV and 25%, with differences under 50% off and 85% right in sign). Trends between faces are barely tested. No measured case had a halogen, a precursor or a large ligand, or was on Mo or a compound.", "In all 26 whole reactions that were checked against tabulated enthalpies (of metal halides, carbonyls and RuO₄), all four methods put the way from the gaseous precursor to the film too far uphill, by a mean 1.6 to 1.9 eV a molecule (47% to 57% of the mean size). Their spread doesn't show this error, and how it's shared among the steps is unknown.", "That check is of clean faces. Among spectators only two values were checked, water's binding among O on Ru and CO's barrier to burning among O on Rh (with 0.44 of a layer, against the measured 0.5), and the mean absolute error was 0.18 eV (20% of the mean size) in rev-vdW-DF2, 0.33 (37%) in r²SCAN+rVV10, 0.18 (21%) in optB88-vdW and 0.27 (30%) in RPBE. These are too few for a pass.", "A lower arrangement may exist. A fragment that is no step's reactant has seldom had such a start.", "Of 161 random states and tops on covered faces, a search twice as long from another seed found one lower by over 0.1 eV for 29 (18%), by 1.12 eV at most, and only a higher one for 25. It found one for 1 of the 2 that had none.", "In 14 random cases with no spin in the narrower cells, VASP's r²SCAN+rVV10 gave the saddles' heights over their two ends within 0.008 eV of this program's on average (1.0% of their mean size), and 0.04 eV at worst."], "search": "The learned potential PET-MAD relaxed 56 starts, and then 32 changes to the lowest. Some were set aside, as one of the slab's atoms left its site (4 starts); two spectators came within bonding distance (1 start); it broke up (1 start); it bonded to a spectator (1 start). Another learned potential relaxed the lowest again. DFT relaxed 4 of the proposed structures.", "reaction": "Al(solid) + CH4(g) → Al(CH3)* + 0.5 H2(g)", "its_energy_eV": {"covered": {"rev-vdW-DF2": -0.79, "r²SCAN+rVV10": -0.69, "optB88-vdW": -0.93, "RPBE": -0.32, "range": "0.61 eV, 89% of their mean size (0.24 eV without RPBE)", "signs": "agree"}, "clean": {"rev-vdW-DF2": 0.07, "r²SCAN+rVV10": 0.03, "optB88-vdW": -0.04, "RPBE": 0.28}}, "rise_from_the_clean_face_eV": {"rev-vdW-DF2": -0.85, "r²SCAN+rVV10": -0.72, "optB88-vdW": -0.89, "RPBE": -0.6, "range": "0.29 eV, 38% of their mean size (0.17 eV without RPBE)", "signs": "agree"}, "in_rev-vdW-DF2": {"bonded": "Al to 2 Al; Al to a spectator's C (×2)", "bonded_on_the_clean_face": "Al to 3 Al", "bonds_to_the_slab_Å": {"Al1–Al(s)": [2.65, 2.83]}, "own_bonds_Å": {"Al1–C2": 1.96, "C2–H3": 1.1, "C2–H4": 1.1, "C2–H5": 1.1}, "bader_charge_e": "not given, as its basins were doubtful", "work_function_eV": {"the_layer_alone": 4.11, "with_it": 4.1}, "wavenumbers_cm-1": "40 55 93 157 284 336 608 653 663 1176 1396 1399 2927 2997 3019", "to_the_nearest_spectators_Å": ["Al1–C(l) 1.95", "Al1–C(l) 2.01", "Al1–C(l) 4.03"], "structure_Å": "Al1 0.00 0.00 0.76; C2 0.41 0.16 2.67; H3 0.52 -0.83 3.15; H4 1.36 0.70 2.81; H5 -0.37 0.72 3.21; Al(s) -0.27 -0.14 -1.87; Al(s) -1.37 -2.06 -0.62; C(l) -0.65 1.32 -0.52; C(l) 0.60 -1.41 -0.54; C(l) 2.37 1.80 -1.96"}, "notes_on_the_results": {"doubts": ["Al(CH3)*, with the layer, moves an atom of the slab by about 1.12 Å, so it doesn't simply lie on the face as that was cut."]}, "run_times": ["a search for a fragment's layers with the learned potential PET-MAD (80 atoms): 2,772 s on 16 vCPUs (AMD EPYC).", "anneals by molecular dynamics, and relaxations with a learned potential, and not DFT (75 atoms): 147 s on one shared H100.", "relaxations with a learned potential, and not DFT, 2 runs (75 to 80 atoms): 2 to 3 s each on one shared H100.", "rev-vdW-DF2 relaxation of a slab in our DFT code, 9 runs (75 to 80 atoms): 30 to 206 s each on 16 vCPUs (AMD EPYC, Intel Xeon).", "rev-vdW-DF2 single point on a slab in our DFT code, with a search for lower electronic states, 4 runs (75 to 80 atoms): 15 to 398 s each on 16 vCPUs (AMD EPYC).", "a search for a fragment's poses with the learned potential PET-MAD (69 atoms): 233 s on 16 vCPUs (AMD EPYC).", "a search for a fragment's poses among spectators with the learned potential PET-MAD (80 atoms): 252 s on 16 vCPUs (AMD EPYC).", "r²SCAN+rVV10 single point on a slab in our DFT code, with a search for lower electronic states, 2 runs (75 to 80 atoms): 70 to 164 s each on 16 vCPUs (AMD EPYC).", "optB88-vdW single point on a slab in our DFT code, with a search for lower electronic states, 2 runs (75 to 80 atoms): 41 to 123 s each on 16 vCPUs (Intel Xeon).", "RPBE single point on a slab in our DFT code, with a search for lower electronic states, 2 runs (75 to 80 atoms): 24 to 30 s each on 16 vCPUs (AMD EPYC).", "rev-vdW-DF2 force constants of an adsorbate by finite differences in our DFT code (80 atoms): 233 s on 16 vCPUs (AMD EPYC)."]}